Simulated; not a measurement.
{"formula": "Sc2CoNiGa", "space_group": "Imm2", "property": "plasma frequency and Fermi velocity", "method": {"name": "r²SCAN", "program": "The DFT code and BoltzTraP2 26.3.1", "known_error": "In our tests on 28 metals, its plasma frequencies missed the measured ones by 13% in the median and were mostly too high, most of all in the magnets Fe and FeSn, at 1.7 and 2.6 times the measured."}, "notes": ["BoltzTraP2 interpolated the bands from 2640 irreducible k-points. The sums over the Fermi surface are at 300 K, without spin–orbit coupling, averaged over magnetic domains. The plasma frequency is Drude's, unscreened. All electrons are taken to have one mean free path λ, which isn't calculated. Correlations that make electrons heavier are left out.", "These are the figures of the magnetic order that is given, and can change much with that order.", "The remaining notes are on the crystal's structure and ground state.", "r²SCAN puts the magnetic metals Cr, Fe and Co too low in energy beside many of their compounds, so one that has been made can seem unstable, most of all where that element is among its competing phases."], "caution": "The crystal's structure or ground state is in some doubt; see the notes after the results.", "structure": {"cell": {"a": 4, "b": 7.554, "c": 5.172}, "sites": [["Sc", "4d", 0, 0.2964, 0], ["Co", "2a", 0, 0, 0.2778], ["Ni", "2a", 0, 0, 0.7329], ["Ga", "2b", 0, 0.5, 0.5078]], "relaxed_in": "r²SCAN", "starting_structure": "a calculated one from the Open Quantum Materials Database"}, "values": {"plasma_frequency_eV": 3.5, "rms_fermi_velocity_1e5_m_per_s": 3.46, "resistivity_times_mean_free_path_1e-16_ohm_m2": 14.8, "lowest_plasma_frequency_eV": 2.29, "highest_plasma_frequency_eV": 4.4, "resistivity_times_mean_free_path_along_best_axis_1e-16_ohm_m2": 10.0, "resistivity_times_mean_free_path_along_worst_axis_1e-16_ohm_m2": 31.1}, "ground_state": {"method": "r²SCAN", "program": "dft", "energy_above_hull_meV_per_atom": 44, "magnetic_order": "antiferromagnetic", "kind_of_order_is_decided_in_this_method": false}, "notes_on_the_results": {"notes": ["The plasma frequency is 4.40 eV along a, 3.48 along b and 2.29 along c, with a root mean square of 3.50. On their own k-mesh, these sums have 0.61 states per eV and atom at the Fermi level.", "The resistivity times λ is 10.0 × 10⁻¹⁶ Ω m² along a, 14.1 along b and 31.1 along c, with a harmonic mean of 14.8.", "The remaining notes are on the crystal's structure and ground state.", "The magnetic order is undecided, since the lowest states are too close to rank with confidence. Only some starts reach its moments, and DFT often gives such a metal moments that the real one lacks, so this one's may not be real."]}, "run_times": {"this_property": ["r²SCAN single point with band energies, 2 runs (10 atoms, 576 k-points, spin-polarised): 58 s (bands at 152 k-points) and 93 s (bands at 371 k-points) on 16 vCPUs (AMD EPYC).", "BoltzTraP2, band interpolation and Boltzmann transport, 4 runs (10 atoms, 14 bands): from 5 s (152 irreducible k-points) to 43 s (2,640 irreducible k-points) on 4 vCPUs, summing to 62 s.", "r²SCAN single point with band energies, 9 runs (10 atoms, 576 k-points, spin-polarised): from 63 s (bands at 320 k-points) to 1.8 min (bands at 660 k-points) on 16 vCPUs (AMD EPYC), summing to 13 min.", "Together these used 4.3 vCPU-hours."]}}